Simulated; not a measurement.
{"formula": "NdFe4Sb12", "space_group": "Im-3", "property": "surface energy and work function", "of": {"face": "(1 1 0)", "terminations": ["2 Sb, with Fe2Sb2 at 1.07 Å beneath it as cut", "Sb, with 2 Sb at 0.09 Å beneath it as cut"]}, "method": {"name": "r²SCAN on a slab", "program": "our DFT code", "known_error": "In our r²SCAN tests on four faces of Fe and Ni, work functions were 0.25 to 1.0 eV too low, and Fe's mean surface energy matched measurement; other magnets' are untested."}, "notes": ["The slab was started in the crystal's magnetic order, and no other was tried at the face.", "The surface stress is rough: in our test on one face of a metal, it went from 0.8 to 1.9 N/m with the mesh and the thickness.", "The moments are sizes, for each element's outermost atoms, however deep those lie. Each is within a sphere whose radius is about 0.4 of its atom's shortest bond, so a change in that bond at the face changes the value by that alone.", "The slab's two sides differ, so its energy and stress are their means, and any pair of numbers is in the order of the terminations.", "The slab is bare and stoichiometric. A learned potential (PET-OMat) chose its cut and starting positions, from which r²SCAN relaxed it, with its middle held. A reconstruction may have been missed, and no other thickness was tried.", "The values leave out spin–orbit coupling.", "The remaining notes are on the crystal's structure and ground state.", "Nd is calculated as trivalent, with its 4f electrons held in the core, so their moment and levels are left out. Its PAW file is pslibrary's, regenerated with an added f projector that was set by agreement with VASP.", "r²SCAN puts the magnetic metals Cr, Fe and Co too low in energy beside many of their compounds, so one that has been made can seem unstable, most of all where that element is among its competing phases.", "r²SCAN can give a metal moments that are too large, or that the real one lacks, and can choose the wrong order."], "caution": "Some of these results are doubtful; see the notes after them.", "values": {"mean_surface_energy_J_per_m2": 0.8, "work_function_eV": [4.61, 4.62], "mean_tensile_surface_stress_averaged_over_directions_N_per_m": 0.1, "outer_atoms_move_out_from_slab_middle_A": [{"Sb": -0.01}, {"Sb": 0.2}], "moment_within_spheres_of_topmost_atoms_μB": [{"Fe": 2.4}, {"Fe": 2.56}], "their_moment_within_spheres_in_the_crystal_μB": [{"Fe": 1.24}, {"Fe": 1.24}]}, "structure": {"cell": {"a": 9.175}, "sites": [["Nd", "2a", 0, 0, 0], ["Fe", "8c", 0.25, 0.25, 0.25], ["Sb", "24g", 0, 0.1606, 0.3354]], "relaxed_in": "r²SCAN", "starting_structure": "a calculated one from the Materials Project", "slab": {"atoms": 68, "thickness_A": 13.0, "surface_cell": {"a": 9.17, "b": 12.98, "gamma": 90.0}}}, "ground_state": {"method": "r²SCAN", "program": "our DFT code", "energy_above_hull_meV_per_atom": 63, "magnetic_order_without_4f_moments": "antiferromagnetic"}, "notes_on_the_results": {"notes": ["Those differ slightly, which adds to the error of any difference between the runs, and can by itself fail a check.", "The cut breaks 6.7 Fe–Sb (2.56 Å), 5.0 Nd–Sb (3.41 Å) and 3.4 Sb–Sb (2.95 to 3.02 Å) bonds per nm², for the two new faces together.", "Another cut of this face gives 0.81 J/m², as the mean of its two sides."]}, "run_times": {"this_property": ["The learned potential PET-OMat, first guess at the structure, which DFT may not use (34 atoms): 7 s on 4 vCPUs (AMD EPYC).", "The learned potential PET-OMat, screening and relaxations of candidate slabs, 3 runs (at most 96 atoms): from 1.7 min (1 face) to 2.6 min (3 faces) on 16 vCPUs (AMD EPYC), summing to 6.7 min.", "Our DFT code, r²SCAN relaxation in a fixed cell, 6 runs (68 atoms, spin-polarised, cell with vacuum): from 6.5 min (12 k-points, 7 steps) to 38 min (9 k-points, 23 steps) on 16 vCPUs, summing to 1.7 h.", "Our DFT code, r²SCAN single point, 8 runs (spin-polarised): from 4.1 min (34 atoms, 288 k-points) to 24 min (68 atoms, 30 k-points, cell with vacuum) on 16 vCPUs (AMD EPYC), summing to 89 min.", "Our DFT code, r²SCAN single point (68 atoms, 25 k-points, spin-polarised, cell with vacuum): 32 min on 32 vCPUs (Intel Xeon).", "Together these used 70 vCPU-hours.", "These runs were for 6 cuts of its faces together."]}}